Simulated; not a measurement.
{"formula": "Li3Mg(CO3)(PO4)", "space_group": "P2_1", "property": "electric field gradients and quadrupole couplings", "method": {"name": "r²SCAN", "program": "dft", "known_error": "In our tests on 74 crystals, 83 quadrupole couplings of various elements lay typically 10% from the measured ones, and within 25% four times in five, though small ones can be far off."}, "notes": ["The gradients are for atoms at rest. Vzz is the tensor's principal value of largest size. A coupling is the size of eQVzz/h, for the isotope's tabulated quadrupole moment Q (Stone, IAEA, INDC(NDS)-0833, 2021). A site's number counts its element's sites in the structure's order.", "The remaining notes are on the crystal's structure and ground state.", "The gap in r²SCAN is typically 20 to 30% too narrow, by our tests."], "caution": "Some of these results are doubtful; see the notes after them.", "values": {"sites": {"Li1": {"Vzz_1e21_V_per_m2": -0.164, "asymmetry": 0.85, "isotope": "7Li", "quadrupole_coupling_size_MHz": 0.159, "highest_NQR_line_MHz": 0.089}, "Li2": {"Vzz_1e21_V_per_m2": 0.21, "asymmetry": 0.45, "isotope": "7Li", "quadrupole_coupling_size_MHz": 0.199, "highest_NQR_line_MHz": 0.103}, "Li3": {"Vzz_1e21_V_per_m2": 0.085, "asymmetry": 0.86, "isotope": "7Li", "quadrupole_coupling_size_MHz": 0.082, "highest_NQR_line_MHz": 0.046}, "Mg": {"Vzz_1e21_V_per_m2": -1.41, "asymmetry": 0.75, "Vzz_axis": "towards a neighbouring O", "isotope": "25Mg", "quadrupole_coupling_size_MHz": 6.8, "highest_NQR_line_MHz": 1.87}, "C": {"Vzz_1e21_V_per_m2": 2.97, "asymmetry": 0.09}, "P": {"Vzz_1e21_V_per_m2": -1.04, "asymmetry": 0.84}, "O1": {"Vzz_1e21_V_per_m2": 8.56, "asymmetry": 0.17, "isotope": "17O", "quadrupole_coupling_size_MHz": 5.3, "highest_NQR_line_MHz": 1.58}, "O2": {"Vzz_1e21_V_per_m2": 8.75, "asymmetry": 0.14, "isotope": "17O", "quadrupole_coupling_size_MHz": 5.42, "highest_NQR_line_MHz": 1.62}, "O3": {"Vzz_1e21_V_per_m2": 8.93, "asymmetry": 0.13, "isotope": "17O", "quadrupole_coupling_size_MHz": 5.53, "highest_NQR_line_MHz": 1.65}, "O4": {"Vzz_1e21_V_per_m2": 12.4, "asymmetry": 0.71, "isotope": "17O", "quadrupole_coupling_size_MHz": 7.65, "highest_NQR_line_MHz": 2.12}, "O5": {"Vzz_1e21_V_per_m2": 8.12, "asymmetry": 0.17, "isotope": "17O", "quadrupole_coupling_size_MHz": 5.03, "highest_NQR_line_MHz": 1.5}, "O6": {"Vzz_1e21_V_per_m2": 11.7, "asymmetry": 0.86, "isotope": "17O", "quadrupole_coupling_size_MHz": 7.27, "highest_NQR_line_MHz": 1.97}, "O7": {"Vzz_1e21_V_per_m2": 12.0, "asymmetry": 0.83, "isotope": "17O", "quadrupole_coupling_size_MHz": 7.42, "highest_NQR_line_MHz": 2.02}}}, "structure": {"cell": {"a": 4.966, "b": 6.391, "c": 8.263, "beta": 91.89}, "sites": [["Li", "2a", 0.0265, 0, 0.0021], ["Li", "2a", 0.4118, 0.2808, 0.8298], ["Li", "2a", 0.4369, 0.1195, 0.4819], ["Mg", "2a", 0.0488, 0.765, 0.7253], ["C", "2a", 0.4741, 0.2699, 0.1339], ["P", "2a", 0.0453, 0.7648, 0.3334], ["O", "2a", 0.0491, 0.0736, 0.7672], ["O", "2a", 0.0722, 0.4531, 0.7637], ["O", "2a", 0.084, 0.2505, 0.5004], ["O", "2a", 0.2256, 0.2595, 0.0843], ["O", "2a", 0.3527, 0.7831, 0.3549], ["O", "2a", 0.3401, 0.7827, 0.9706], ["O", "2a", 0.4636, 0.7661, 0.7147]], "relaxed_in": "r²SCAN", "starting_structure": "a calculated one from the Alexandria database"}, "ground_state": {"method": "r²SCAN", "program": "dft", "energy_above_hull_meV_per_atom": 52, "magnetic_order": "none"}, "notes_on_the_results": {"notes": ["Where the asymmetry is near 1, Vzz's sign and axis say little."]}, "run_times": {"this_property": ["r²SCAN single point with electric field gradients (26 atoms, 144 k-points): 19 s on 16 vCPUs (Intel Xeon)."]}}